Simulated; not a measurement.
{"formula": "Sr3ZnPdO6", "space_group": "R-3c", "property": "point defect", "of": {"defect": "Zn on Pd's site"}, "method": {"name": "r²SCAN supercell at one k-point, searched from several starting structures in PBEsol, corrected for its size, and set against HSE06's band edges", "program": "VASP 6.6.1, with our DFT code for the band edges and the permittivity, and pydefect 0.10.1 for the correction"}, "notes": ["Charges from 0 to −2 were calculated, in a supercell of 66 atoms whose images lie 9.6 Å apart. There, at one mean-value k-point, away from Γ, VASP relaxed ten defect structures with PBEsol, and then, with r²SCAN, the best at each charge that the defect held. A relaxation stops, often at its first step in the second functional, once it is predicted to gain under 4 meV more in the first or 8 meV in the second, and that gain is counted. One that runs out of steps may have up to 50 meV left. The size correction (after Kumagai and Oba) uses a static permittivity of 13.1 to 14.1 by axis.", "Each charge's spin was chosen at a k-point that splits degenerate levels, and in PBEsol unless another came close there, so a higher one may be the true one. Only the nearest neighbours are listed, so longer bonds may be left out. In such a compound of Pd, HSE06's gap may be too wide as well as too narrow, and the levels' depths err with it. The edges' error also passes into the formation energies of charged states, and of those with a shallow or localised carrier.", "The remaining notes are on the crystal's structure and ground state.", "The gap of an oxide of Zn, Cd, In or tetravalent Sn in r²SCAN is often half the real one."], "values": {"host_band_gap_eV": 3.83, "stable_charges": null, "transition_levels": [{"charges": "0/-1", "above_valence_band_eV": null, "below_conduction_band_eV": null}, {"charges": "-1/-2", "above_valence_band_eV": null, "below_conduction_band_eV": null}], "formation_energy_with_fermi_level_at_valence_band_top_eV": {"0": null, "-1": null, "-2": 5.24}, "formation_energy_with_fermi_level_in_mid_gap_eV": 1.41, "growth_for_these_energies": {"favours_the_defect": "most", "chemical_potentials_from_elements_at_0_K_eV": {"Zn": -2.24, "Pd": -0.84}, "in_equilibrium_with": ["O₂ gas at 1000 K and 1 bar", "solid Sr₄PdO₆ from the Materials Project", "solid SrZnO₂ from the Materials Project"]}, "opposite_growth": {"chemical_potentials_from_elements_at_0_K_eV": {"Zn": -2.22, "Pd": -0.35}, "in_equilibrium_with": ["O₂ gas at 1000 K and 1 bar", "solid Sr₂PdO₃ from the Materials Project", "solid SrPd₃O₄ from the Materials Project"], "adds_to_formation_energy_eV": 0.47}, "unpaired_electrons": {"0": 2, "-1": 1, "-2": 0}}, "structure": {"cell": {"a": 9.607, "c": 11.12}, "sites": [["Sr", "18e", 0.3658, 0, 0.25], ["Zn", "6a", 0, 0, 0.25], ["Pd", "6b", 0, 0, 0], ["O", "36f", 0.0211, 0.1731, 0.3871]], "relaxed_in": "r²SCAN", "starting_structure": "a guess, made by putting other elements into another crystal's structure, and relaxing or resizing it with learned potentials"}, "ground_state": {"method": "r²SCAN", "program": "our DFT code", "energy_above_hull_meV_per_atom": 0, "magnetic_order": "none"}, "notes_on_the_results": {"notes": ["Aligned by the mean electrostatic potential, HSE06's valence-band top lies 0.95 eV below r²SCAN's, and its conduction-band bottom 0.44 eV above r²SCAN's, whose gap is 2.43 eV with the supercell's settings. Unless it is said below, a deep level stays put while those edges move, so its depth changes by that edge's shift.", "At a charge of −2, it has 6 O at 2.11 Å, where Pd had 6 O at 2.01 Å. At a charge of −1, with one unpaired electron and 89% of the atoms' spin on four O and one Zn, it has 6 O at 2.03 to 2.09 Å, where Pd had 6 O at 2.01 Å. At a charge of 0, with two unpaired electrons and 88% of the atoms' spin on six O and one Zn, it has 6 O at 2.02 Å, where Pd had 6 O at 2.01 Å.", "The following capture's numbers are only for information, and aren't settled, since the energy of one of its two charges isn't. At a charge of −1 the defect can capture an electron from the conduction-band bottom, which frees 2.07 eV. The atoms then move, by 1.6 amu^½ Å in mass-weighted distance, and give 0.62 eV to phonons, so the emission peaks at 1.45 eV. Of that relaxation, 0.29 eV is the correction for the cell's size, mostly for the ions' polarisation beyond it. The motion and its forces are only those within the cell. By the forces that set off that motion, the phonons' mean energy is 58 meV. That makes the band 0.45 eV wide at half its height in the cold, and 0.50 eV at 300 K. The classical barrier to capture and the Huang–Rhys factor are too sensitive to the small forces that were left on the initial structure to be given. Any error in HSE06's gap passes into these energies. Stiff modes rule the phonons' mean energy, so a Huang–Rhys factor made from it would be a lower bound. The electron is taken from its band's edge, though by this method it first traps itself in this crystal, by 0.93 eV, which would lower the zero-phonon line by as much. In our tests in GaN, this method's emission peaks were 0.15 to 0.9 eV too low.", "No run was made at a positive charge, since the search stops where PBEsol shows no level of the defect's own for more holes, so such a state isn't ruled out.", "This method gives each carrier all of its band edge's move from r²SCAN to HSE06, or none of it, though a carrier may really take a part. Carriers that several atoms near the defect share are given none, which may leave the calculated state too low at a charge of 0 and −1. So the energy at a charge of 0 or −1 turns on that, and isn't settled. That leaves the list of stable charges and the levels (0/−1) and (−1/−2) unsettled.", "These numbers aren't settled, and are only for information. The charges that came out stable are 0, −1 and −2. With the Fermi level at the valence-band top, the formation energy came out at 2.16 eV at a charge of 0 and 3.48 eV at −1. Counted from the valence-band top, the runs put the level (0/−1) at 1.32 eV and the level (−1/−2) at 1.76 eV.", "O₂ is taken as no richer than at 1000 K and 1 bar, and all else is at 0 K. With the Fermi level less than 1.21 eV below the conduction-band bottom its energy is below zero, so it would form until it had pushed the Fermi level back."], "on_the_method": {"known_error": "This sort of defect wasn't checked systematically, but donors' levels deeper than 0.1 eV were 0.4 eV from measured ones on average, and anion vacancies' 0.6 eV; formation energies were 0.5 eV off for Schottky and Frenkel pairs, nearly all in halides, and a like calculation of neutral oxygen vacancies was 0.8 eV off."}}, "run_times": {"this_property": ["Our DFT code, r²SCAN single point (22 atoms, 32 k-points): 18 s on 4 vCPUs (Intel Xeon).", "Our DFT code, HSE06 single point with band energies (22 atoms, 32 k-points, bands at 1 k-point): 82 s on 16 vCPUs (Intel Xeon).", "Our DFT code, r²SCAN single point with band energies (22 atoms, 80 k-points, bands at 4 k-points): 24 s on 4 vCPUs (Intel Xeon).", "Our DFT code, r²SCAN DFPT Γ-point phonons, permittivity and Born charges with their ground state (22 atoms, 54 k-points, further k-points of its own for the field's response): 45 s on 16 vCPUs (AMD EPYC).", "pydefect, finite-size charge corrections, 15 runs: 2 to 5 s each on 4 vCPUs, summing to 40 s.", "Its runs, timed or not, include those on the perfect crystal, and any on an element, but not those behind its hull of competing phases."]}}